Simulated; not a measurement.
{"series": "Cl atoms through openings in monolayer 1H-WSe₂", "what_changes": "the opening", "about": "These values are gathered from the members' own records, and the series may have further members that aren't given here. A pair of members is compared in the methods that have both. The methods disagree on it if two put it in opposite orders, each by more than any stated margin, and it's otherwise too close to tell if one is within that margin. Signs are counted likewise. A percentage is null where the mean size is within the margin. Agreement between methods doesn't show that they're right.", "quantities": [{"quantity": "the barrier for one neutral atom to pass through, from where it lands on the upper face (0 where it falls into the opening; a low one can hide a deep trap, as it leaves out the energy to get away), in eV", "methods_and_checks": ["Plane-wave PAW DFT in VASP 6.6.1, on a neutral, free-standing sheet. r²SCAN+rVV10 (in TaS₂ and NbS₂, rev-vdW-DF2) relaxed the minima and paths, which the learned potential PET-MAD-S 1.6 proposed, and the other functionals are single points at its structures. Energies are static, with no zero-point terms. This kind missed its only measured barrier: r²SCAN+rVV10 gives 4.2 eV for H through flat graphene, four times the 1.0 eV that one lab infers for it (Sun et al., arXiv:1912.09220), perhaps of another process. H's binding to graphene is within 3% of a value inferred from its lifetime on graphite, and Si's bond in graphene's vacancy within 4% of its imaged length. Six of seven observed sites or moments are right. The exception is H on h-BN, which is seen on B in a thin film, and here rests unbonded. Nothing is checked for the chalcogenides, or for a barrier at a defect. The search can miss a lower path or minimum. Two random cases that were searched again, harder and from another seed, gave the same within 1 meV, which is too few to say how often. The cell's size is still untested for atoms. The other functionals are at the main one's lattice constant, so part of their spread is strain. In graphene and h-BN, RPBE gains about 0.8 eV for each Å by which the sheet's bonds lengthen in all, which can be most of a low barrier, and rev-vdW-DF2 a third of that. "], "members": [{"member": "no defect", "note": "In r²SCAN+rVV10 the top lies 5.7 eV over the free atom, so a landed atom leaves the sheet more easily than it passes, unless leaving has as high a barrier, which wasn't calculated.", "r²SCAN+rVV10": 6.69, "HSE06+D3(BJ)": 6.37, "rev-vdW-DF2": 6.47, "RPBE+D3(0)": 7.02}, {"member": "one Se vacancy in the upper face", "note": "In r²SCAN+rVV10 the top lies 4.1 eV over the free atom, so a landed atom leaves the sheet more easily than it passes, unless leaving has as high a barrier, which wasn't calculated. From above the atom first stopped at a height of 1.7 Å, but a way with no hump of over 0.1 eV leads on from there to a minimum that is 0.12 eV lower, in r²SCAN+rVV10 on the quicker settings. So that minimum is taken as the landing.", "r²SCAN+rVV10": 7.08, "HSE06+D3(BJ)": 7.25, "rev-vdW-DF2": 6.62, "RPBE+D3(0)": 6.72}, {"member": "two Se vacancies, one in each face and as close as they can be", "r²SCAN+rVV10": 3.21, "HSE06+D3(BJ)": 3.16, "rev-vdW-DF2": 3.14, "RPBE+D3(0)": 3.2}], "agreement": {"margin": 0.1, "all methods": {"on_each_member's_sign": {"agree": 3, "disagree": 0}, "on_each_pair's_order": {"agree": 2, "disagree": 1}}, "HSE06+D3(BJ) against r²SCAN+rVV10": {"on_each_member's_sign": {"agree": 3, "disagree": 0}, "on_each_pair's_order": {"agree": 3, "disagree": 0}, "mean_difference": -0.0667, "mean_absolute_difference_as_percent_of_the_mean_size": 3.2, "mean_absolute_difference_in_changes_between_members_as_percent_of_their_mean_size": 12.7}, "rev-vdW-DF2 against r²SCAN+rVV10": {"on_each_member's_sign": {"agree": 3, "disagree": 0}, "on_each_pair's_order": {"agree": 3, "disagree": 0}, "mean_difference": -0.25, "mean_absolute_difference_as_percent_of_the_mean_size": 4.4, "mean_absolute_difference_in_changes_between_members_as_percent_of_their_mean_size": 10.1}, "RPBE+D3(0) against r²SCAN+rVV10": {"on_each_member's_sign": {"agree": 3, "disagree": 0}, "on_each_pair's_order": {"agree": 2, "disagree": 1}, "mean_difference": -0.0133, "mean_absolute_difference_as_percent_of_the_mean_size": 4.1, "mean_absolute_difference_in_changes_between_members_as_percent_of_their_mean_size": 17.8}}}, {"quantity": "the atom's binding energy in the deepest minimum that was found at the opening with the sheet's atoms in their places, from the free atom (positive where it binds), in eV", "methods_and_checks": ["Plane-wave PAW DFT in VASP 6.6.1, on a neutral, free-standing sheet. r²SCAN+rVV10 (in TaS₂ and NbS₂, rev-vdW-DF2) relaxed the minima and paths, which the learned potential PET-MAD-S 1.6 proposed, and the other functionals are single points at its structures. Energies are static, with no zero-point terms. This kind missed its only measured barrier: r²SCAN+rVV10 gives 4.2 eV for H through flat graphene, four times the 1.0 eV that one lab infers for it (Sun et al., arXiv:1912.09220), perhaps of another process. H's binding to graphene is within 3% of a value inferred from its lifetime on graphite, and Si's bond in graphene's vacancy within 4% of its imaged length. Six of seven observed sites or moments are right. The exception is H on h-BN, which is seen on B in a thin film, and here rests unbonded. Nothing is checked for the chalcogenides, or for a barrier at a defect. The search can miss a lower path or minimum. Two random cases that were searched again, harder and from another seed, gave the same within 1 meV, which is too few to say how often. The cell's size is still untested for atoms. The other functionals are at the main one's lattice constant, so part of their spread is strain. In graphene and h-BN, RPBE gains about 0.8 eV for each Å by which the sheet's bonds lengthen in all, which can be most of a low barrier, and rev-vdW-DF2 a third of that. "], "members": [{"member": "no defect", "r²SCAN+rVV10": 0.96, "HSE06+D3(BJ)": 0.93, "rev-vdW-DF2": 1.16, "RPBE+D3(0)": 1.05}, {"member": "one Se vacancy in the upper face", "r²SCAN+rVV10": 2.99, "HSE06+D3(BJ)": 3.28, "rev-vdW-DF2": 2.97, "RPBE+D3(0)": 2.56}, {"member": "two Se vacancies, one in each face and as close as they can be", "r²SCAN+rVV10": 3.26, "HSE06+D3(BJ)": 3.58, "rev-vdW-DF2": 3.22, "RPBE+D3(0)": 2.79}], "agreement": {"margin": 0.1, "all methods": {"on_each_member's_sign": {"agree": 3, "disagree": 0}, "on_each_pair's_order": {"agree": 3, "disagree": 0}}, "HSE06+D3(BJ) against r²SCAN+rVV10": {"on_each_member's_sign": {"agree": 3, "disagree": 0}, "on_each_pair's_order": {"agree": 3, "disagree": 0}, "mean_difference": 0.193, "mean_absolute_difference_as_percent_of_the_mean_size": 8.9, "mean_absolute_difference_in_changes_between_members_as_percent_of_their_mean_size": 15.2}, "rev-vdW-DF2 against r²SCAN+rVV10": {"on_each_member's_sign": {"agree": 3, "disagree": 0}, "on_each_pair's_order": {"agree": 3, "disagree": 0}, "mean_difference": 0.0467, "mean_absolute_difference_as_percent_of_the_mean_size": 3.6, "mean_absolute_difference_in_changes_between_members_as_percent_of_their_mean_size": 10.4}, "RPBE+D3(0) against r²SCAN+rVV10": {"on_each_member's_sign": {"agree": 3, "disagree": 0}, "on_each_pair's_order": {"agree": 3, "disagree": 0}, "mean_difference": -0.27, "mean_absolute_difference_as_percent_of_the_mean_size": 13.7, "mean_absolute_difference_in_changes_between_members_as_percent_of_their_mean_size": 24.3}}}]}